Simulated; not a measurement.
{"formula": "CaSb10O10S6", "space_group": "C2/c", "property": "point defect", "of": {"defect": "Te on Sb's site", "site": ["Sb", "8f", 0.2261, 0.4095, 0.1324]}, "method": {"name": "r²SCAN supercell at one k-point, searched from several starting structures in PBEsol, corrected for its size, and set against HSE06's band edges", "program": "VASP 6.6.1, with our DFT code for the band edges and the permittivity, and pydefect 0.10.1 for the correction"}, "notes": ["The remaining notes are on the crystal's structure and ground state.", "The gap in r²SCAN is typically 20 to 30% too narrow, by our tests."], "caution": "Some of these results are doubtful; see the notes after them.", "values": {"host_band_gap_eV": 2.5, "stable_charges": [1, -1], "transition_levels": [{"charges": "+1/-1", "above_valence_band_eV": 1.16, "below_conduction_band_eV": 1.34}], "formation_energy_with_fermi_level_at_valence_band_top_eV": {"+1": -0.18, "0": 1.13, "-1": 2.14}, "formation_energy_with_fermi_level_in_mid_gap_eV": 0.89, "growth_for_these_energies": {"favours_the_defect": "most", "chemical_potentials_from_elements_at_0_K_eV": {"Te": -0.05, "Sb": -0.24}, "in_equilibrium_with": ["solid Sb₂O₃ from the Materials Project", "solid Sb₂OS₂ from the Materials Project", "solid Sb₂Te₃ from the Materials Project", "solid CaSO₄ from the Materials Project"]}, "capture_of_a_carrier": {"charge_before": 0, "captures": "hole", "zero_phonon_line_eV": 1.31, "relaxation_energy_eV": 0.97, "mean_phonon_energy_meV": 15, "huang_rhys_factor": 66.7, "classical_barrier_to_nonradiative_capture_eV": 0.03, "emission_peak_if_radiative_eV": null, "emission_width_at_300_K_eV": null}}, "structure": {"cell": {"a": 25.599, "b": 5.721, "c": 17.142, "beta": 117.58}, "sites": [["Ca", "4e", 0, 0.0513, 0.25], ["Sb", "8f", 0.0484, 0.4932, 0.9096], ["Sb", "8f", 0.0601, 0.056, 0.0836], ["Sb", "8f", 0.097, 0.3885, 0.7501], ["Sb", "8f", 0.1638, 0.1131, 0.4503], ["Sb", "8f", 0.2261, 0.4095, 0.1324], ["O", "8f", 0.0242, 0.1698, 0.4815], ["O", "8f", 0.0298, 0.3844, 0.1796], ["O", "8f", 0.0438, 0.1439, 0.6637], ["O", "8f", 0.0615, 0.2808, 0.8251], ["O", "8f", 0.0824, 0.2451, 0.3717], ["S", "8f", 0.1723, 0.0722, 0.3119], ["S", "8f", 0.1751, 0.2533, 0.6417], ["S", "8f", 0.2043, 0.4836, 0.9742]], "relaxed_in": "r²SCAN", "starting_structure": "a measured one from the Crystallography Open Database"}, "ground_state": {"method": "r²SCAN", "program": "our DFT code", "energy_above_hull_meV_per_atom": 0, "magnetic_order": "none"}, "notes_on_the_results": {"notes": ["The perfect crystal gains by a distortion that a defect or a carrier set off in another calculation, so it is probably unstable at 0 K, and these numbers are for the undistorted form.", "Charges from +1 to −1 were calculated, in a supercell of 108 atoms whose images lie 11.4 Å apart. There, at one mean-value k-point, away from Γ, VASP relaxed 14 defect structures with PBEsol, and then, with r²SCAN, the best at each charge that the defect held. A relaxation stops, often at its first step in the second functional, once it is predicted to gain under 4 meV more in the first or 8 meV in the second, and that gain is counted. One that runs out of steps may have up to 50 meV left. The size correction (after Kumagai and Oba) uses a static permittivity taken as 15 to 26 by axis. In our DFT code's perturbation theory with r²SCAN a polar vibration is too near zero in frequency to fix the permittivity, and that vibration is taken as real and very soft. Of three sites it is on the one that is lowest at a charge of +1, by 0.27 and 0.50 eV in PBEsol. Its other charges were started only there, and on another site its levels may differ. Of the five sites that Sb has, only three were calculated.", "Aligned by the mean electrostatic potential, HSE06's valence-band top lies 0.31 eV below r²SCAN's, and its conduction-band bottom 0.18 eV above r²SCAN's, whose gap is 2.02 eV with the supercell's settings. These values leave out spin–orbit coupling, which narrows the ground state's gap by 0.04 eV. Unless it is said below, a deep level stays put while those edges move, so its depth changes by that edge's shift.", "The level (+1/−1) takes more than one electron at once (negative U), and there the charge 0 lies 0.15 eV higher.", "At a charge of +1, it has 3 S at 2.31 to 2.64 Å, where Sb had 3 S at 2.38 to 2.54 Å, and lies 0.3 Å off the site. At a charge of −1, it has 2 S at 2.39 Å, where Sb had 3 S at 2.38 to 2.54 Å (of which 1 S is now 3.55 Å away), and lies 0.7 Å off the site.", "At a charge of 0 the defect can capture a hole from the valence-band top, which frees 1.31 eV. The atoms then move, by 10.6 amu^½ Å in mass-weighted distance, and give 0.97 eV to phonons, so the emission peaks at 0.34 eV. Of that relaxation, 0.14 eV is the correction for the cell's size, mostly for the ions' polarisation beyond it. The motion and its forces are only those within the cell. By the forces that set off that motion, the phonons' mean energy is 15 meV, and so the Huang–Rhys factor is 67. That makes the band 0.28 eV wide at half its height in the cold, and 0.53 eV at 300 K. The two states' parabolas cross 0.03 eV up, which is the classical barrier to capture without light. Any error in HSE06's gap passes into these energies. This capture is at the level (+1/0), 1.31 eV above the valence-band top and 1.19 eV below the conduction-band bottom. That isn't among the levels above, since the state at a charge of 0 misses being stable by 0.15 eV where it comes nearest. In that state, with one unpaired electron and 48% of the atoms' spin on one Te, it has 2 S at 2.32 to 2.39 Å, where Sb had 3 S at 2.38 to 2.54 Å (of which 1 S is now 3.08 Å away), and lies 0.3 Å off the site. Stiff modes rule the phonons' mean energy, so the Huang–Rhys factor is a lower bound. By these energies so much of what the capture frees goes to phonons that it would hardly give light, so its peak and width are only for information. In our tests in GaN, this method's emission peaks were 0.15 to 0.9 eV too low.", "O₂ is taken as no richer than at 1000 K and 1 bar, and all else is at 0 K. With the Fermi level less than 0.18 eV above the valence-band top, or less than 0.36 eV below the conduction-band bottom, its energy is below zero, so it would form until it had pushed the Fermi level back.", "Only the nearest neighbours are listed, so longer bonds may be left out. HSE06 often makes so wide a gap too narrow, by a few tenths of an eV or, in the widest, by over 2 eV, so levels may lie further from one edge or both than is given, and one just inside the true gap may be missed. The edges' error also passes into the formation energies of charged states, and of those with a shallow or localised carrier."], "on_the_method": {"known_error": "Twenty donors' levels were 0.15 eV from measured ones on average, but the seven deeper than 0.1 eV were 0.4 off and the worst 1.4; formation energies were 0.5 eV off for Schottky and Frenkel pairs, nearly all in halides, and a like calculation of neutral oxygen vacancies was 0.8 eV off."}}, "run_times": {"this_property": ["Our DFT code, HSE06 single point with band energies (54 atoms, 5 k-points, bands at 4 k-points): 12 min on 32 vCPUs (AMD EPYC).", "Our DFT code, r²SCAN single point with band energies (54 atoms, 24 k-points, bands at 4 k-points): 27 s on 16 vCPUs (AMD EPYC).", "Our DFT code, r²SCAN DFPT Γ-point phonons, permittivity and Born charges with their ground state (54 atoms, 24 k-points, further k-points of its own for the field's response): 15 min on 16 vCPUs (AMD EPYC).", "Our DFT code, r²SCAN DFPT Γ-point phonons with their ground state (54 atoms, 60 k-points): 40 min on 16 vCPUs (AMD EPYC).", "pydefect, finite-size charge corrections, 15 runs: 2 to 4 s each on 4 vCPUs, summing to 38 s.", "Its runs, timed or not, include those on the perfect crystal, and any on an element, but not those behind its hull of competing phases."]}}